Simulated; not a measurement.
{"what": "the Ga 2p and N 1s XPS lines at a defect", "defect": "a vacancy of N", "place": "4.2 Å into the GaN from interface 1, the Ga face, (0001), of GaN under Al₀.₂₅Ga₀.₇₅N", "stack": "Al₀.₂₅Ga₀.₇₅N on GaN(0001)", "series": ["XPS lines: the N vacancy in a stack of Al₀.₂₅Ga₀.₇₅N on GaN(0001), by its depth at interface 1, the Ga face, (0001), of GaN under Al₀.₂₅Ga₀.₇₅N"], "model": "The clean cell has 320 atoms and is 12.7 × 11.0 Å in the plane. It repeats 13 Å of GaN and 13 Å of Al₀.₂₅Ga₀.₇₅N, with no vacuum. The cell is a coherent (0001) superlattice of 13 Å of GaN and 13 Å of Al₀.₂₅Ga₀.₇₅N, with GaN's r²SCAN lattice constant in the plane (a = 3.184 Å). The Al₀.₂₅Ga₀.₇₅N is stretched by 0.7%. An alloy is ordered, so that each site's four neighbours have their sublattice's mean composition, and its band edges differ somewhat from a random one's. The stack has no carriers to screen its interfaces' polarisation charges, so each layer has a field, and there is no electron gas. It was built from the ideal lattices, and r²SCAN relaxed its atoms and its period.", "method": "XPS binding energies by ΔSCF in VASP 6.6.1, with plane waves to 420 eV and PAW potentials, in the screened hybrid HSE06, the meta-GGA r²SCAN and the GGA PBEsol, each self-consistent. A binding energy is the total energy with one core electron taken from one atom, less the ground state's, with the atoms held. The valence electrons relax about the hole. The hole is spherical and has no spin, and the other core electrons are frozen, so there are no multiplets, spin–orbit splittings, satellites or widths. The structures were relaxed beforehand in our DFT code's HSE06. The runs have the one k-point (¼, ¼, ¼). The electron leaves the cell, and the hole's periodic images are removed by this study's own solution of Komsa and Pasquarello's model, with the layers' calculated optical permittivities. That leaves a lone hole at its nearest interface, with the thick layer on each side going on for ever, and with any layer of under 8.5 Å between them as it is. No layer has free carriers. The defect has the lowest form that a search found near its site, from starts that were built by rule or proposed by learned potentials. It's named as it was built, and its bonds show what it became. Only a few of the added and near atoms have a hole. Most near ones were picked for a bond to an added atom or for the largest change of their potential in our DFT code, so they aren't typical. Each charge has the spin that a search for lower electronic states found in our DFT code, and keeps it with the hole. Of the charges that stayed at the defect, those given are up to three that HSE06 has lowest as the Fermi level crosses the gap of GaN, with the one at its top, and the neutral one of a bare O vacancy. None under −4 was tried, and those over +4 only for some impurities and added protons. The defect's own images are removed by that model too, with static permittivities, and its cell is lined up with the clean stack at the far atoms. The PAW files are Al_GW, Ga_d and N. VASP's warning from BRMIX comes once, as a charged cell's run starts from neutral atoms' densities, and is harmless there. Where mixing didn't settle, a run went on by direct minimisation, and any error from FEXCP is that first try's.", "known_errors": "Against measurements, this study's HSE06 values (r²SCAN's at metals) were off on average by 0.32 eV (28.4%) in 55 shifts of atoms at interfaces or defects (with the right sign in 50 of the 51 of 0.3 eV or more), 0.33 eV (12.1%) in 16 shifts between layers (with the right sign in 16 of the 16 of 0.3 eV or more) and 0.42 eV (42% of a typical shift of 1 eV) in 38 lines counted from another element's or from a metal's Fermi level. Our marks are 25% with nine right signs in ten for each of the first two groups, and 0.5 eV for the third. By those, the first misses. Without GeO₂'s values, whose miss led us to change Ge's PAW file, the first group was 0.29 eV (26.6%) off, and the first misses. 49 more measured values have no calculated one. A measured peak's assignment to a bonding is itself often inferred, and some were measured on another shell, as Ga's and Ge's 3d. Of the shifts in the first two groups, Ga's 6 were 0.39 eV (55%) off, too small. As a test of the frozen core, HSE06's shifts between gas molecules were set against all-electron ΔSCF in PySCF: Ga 2p was, on average over 2 shifts, 0.08 eV (5%) too large; N 1s was, on average over 5 shifts, 0.07 eV (2%) off. In r²SCAN, a cell of twice the area moved six shifts in three clean stacks by up to 0.04 eV (4% of a shift of 1 eV), and a 4 × 4 mesh of k-points by up to 0.01. A shift between two layers includes this model's interface dipole. Its error can only be judged from the band offsets, which have the functional's own error too. Over this study's defects the size checks average 0.02, 0.03 and 0.07 eV at charges 0, ±1 and ±2 (about 9, 3 and 6% of the initial-state changes), though far-reaching forms have none. At ±3 and ±4, where few have one, the correction for the defect's images averages 0.4 eV (25%). No higher charge has one, so those are the least sure. ", "notes": ["An unpaired electron splits the lines of the atoms that it lies on, and the values are of the mean.", "A hole and its periodic images can pull an empty level under the filled ones, and the lowest state then has electrons in that level, which sudden photoemission need not put there. Where that happened or was likely, or the run didn't settle, the value is instead that of the state which direct minimisation reaches from the ground state's orbitals, with no empty bands, of which VASP warns. That is so in r²SCAN and PBEsol for Ga125 in charge +3."], "conventions": "A shift is positive where the binding energy is higher, and counts from a layer's mean line in the clean stack: Ga 2p and N 1s from that of the GaN. A mean line is that of the layer's regular inner atoms, with their mean initial state and the mean screening of up to three of them. A shift's initial-state part is that of the core's Kohn–Sham level in the ground state, and its final-state part is the rest, which comes from how the hole is screened. Each binding energy is calculated as a difference from the same line in a gas, and put on an absolute scale by the measured N 1s at 405.56 eV in NH₃ (as given in Huang, J. Chem. Theory Comput., 20, 7990, 2024). A shift uses no measured value. The valence edge of GaN is its bulk's, at the layer's middle in the clean stack, in each functional's own bands, and a crystal's includes spin–orbit coupling. Its distance from this cell's last filled level is our DFT code's, with r²SCAN's for PBEsol. A measurement from the Fermi level is higher by that level's height over the edge. An IAO charge is an atom's charge in our DFT code's intrinsic atomic orbitals, in HSE06, without the hole. Atoms keep their numbers in the clean stack. A depth counts from the plane that divides two layers, which an interface's own atoms can lie on either side of. Interface 1 is the Ga face, (0001), of GaN under Al₀.₂₅Ga₀.₇₅N. Interface 2 is the N face, (000-1), of GaN against Al₀.₂₅Ga₀.₇₅N. Added atoms follow the last. A change is an atom's binding energy with the defect, less its own in the clean stack. Places in Å count from the defect's centre, with z across the layers. A size check is what a cell of twice the area, relaxed again, would add to a line's initial-state part, going by the potential at that atom in our DFT code's HSE06. The values don't include it.", "mean_lines_of_the_clean_stack": [{"line": "Ga 2p", "layer": "GaN", "inner_atoms": 48, "of_which_a_hole_counts_in_the_mean": 1, "shift_eV": "the zero", "Ga 2p binding energy from the valence edge of GaN, less that of gaseous GaCl₃ from the vacuum, eV": {"HSE06": -11.14, "r²SCAN": -10.56, "PBEsol": -10.24}, "standard_deviation_of_their_initial_state_shifts_in_PBEsol_eV": 0.02, "slope_of_the_layer's_initial_state_shifts_along_z_in_PBEsol_eV_per_nm": 0.08, "part of the line that is screening by the other layers, in the continuum model, eV": 0.0}, {"line": "N 1s", "layer": "GaN", "inner_atoms": 48, "of_which_a_hole_counts_in_the_mean": 1, "shift_eV": "the zero", "N 1s binding energy from the valence edge of GaN, eV": {"HSE06": 395.25, "r²SCAN": 395.71, "PBEsol": 396.17}, "standard_deviation_of_their_initial_state_shifts_in_PBEsol_eV": 0.02, "slope_of_the_layer's_initial_state_shifts_along_z_in_PBEsol_eV_per_nm": 0.08, "part of the line that is screening by the other layers, in the continuum model, eV": 0.0}, {"line": "Ga 2p", "layer": "Al₀.₂₅Ga₀.₇₅N", "inner_atoms": 36, "of_which_a_hole_counts_in_the_mean": 1, "shift_eV": {"HSE06": 0.1, "r²SCAN": 0.1, "PBEsol": 0.1}, "Ga 2p binding energy from the valence edge of GaN, less that of gaseous GaCl₃ from the vacuum, eV": {"HSE06": -11.04, "r²SCAN": -10.46, "PBEsol": -10.14}, "standard_deviation_of_their_initial_state_shifts_in_PBEsol_eV": 0.02, "slope_of_the_layer's_initial_state_shifts_along_z_in_PBEsol_eV_per_nm": -0.09, "part of the line that is screening by the other layers, in the continuum model, eV": 0.0}, {"line": "N 1s", "layer": "Al₀.₂₅Ga₀.₇₅N", "inner_atoms": 48, "of_which_a_hole_counts_in_the_mean": 1, "shift_eV": {"HSE06": -0.06, "r²SCAN": -0.05, "PBEsol": -0.06}, "N 1s binding energy from the valence edge of GaN, eV": {"HSE06": 395.19, "r²SCAN": 395.66, "PBEsol": 396.1}, "standard_deviation_of_their_initial_state_shifts_in_PBEsol_eV": 0.03, "slope_of_the_layer's_initial_state_shifts_along_z_in_PBEsol_eV_per_nm": -0.09, "part of the line that is screening by the other layers, in the continuum model, eV": 0.0}], "the_same_atoms_in_the_clean_stack": [{"atom": "Ga125", "place": "3.6 Å into the GaN from interface 1", "bonds_angstrom": {"N106": 1.945, "N104": 1.945, "N97": 1.946, "N141": 1.957}, "iao_charge": 0.85, "Ga 2p shift, eV": {"HSE06": 0.03, "r²SCAN": 0.03, "PBEsol": 0.03}, "parts_of_PBEsol's_shift_eV": {"initial_state": 0.02, "final_state": 0.01}}, {"atom": "N112", "place": "4.2 Å into the GaN from interface 1", "bonds_angstrom": {"Ga117": 1.945, "Ga116": 1.945, "Ga123": 1.945, "Ga96": 1.956}, "iao_charge": -0.85, "N 1s shift, eV": {"HSE06": 0.02, "r²SCAN": 0.02, "PBEsol": 0.02}, "parts_of_PBEsol's_shift_eV": {"initial_state": 0.02, "final_state": 0.0}}], "with_the_defect": [{"charge": "+3", "net_spin_moment_mu_B": 0, "Fermi levels at which our DFT code's HSE06 has it lowest of the charges that stayed at the defect, in eV over the valence edge of GaN where that layer comes nearest, in a gap of 3.21 eV": [0.0, 0.47], "place": "4.2 Å into the GaN from interface 1", "atoms_with_a_hole": [{"atom": "Ga125", "which": "2.4 Å from the defect's centre", "place": "3.4 Å into the GaN from interface 1", "bonds_angstrom": {"N106": 1.861, "N104": 1.863, "N141": 1.868}, "bond_angles_degrees": [118, 118, 119], "iao_charge": 0.89, "Ga 2p shift, eV": {"HSE06": 1.98, "r²SCAN": 1.84, "PBEsol": 1.72}, "parts_of_PBEsol's_shift_eV": {"initial_state": 1.95, "final_state": -0.23}, "change_eV": {"HSE06": 1.95, "r²SCAN": 1.82, "PBEsol": 1.7}, "parts_of_PBEsol's_change_eV": {"initial_state": 1.92, "final_state": -0.22}, "size_check_eV": 0.02}, {"atom": "N112", "which": "3.2 Å from the defect's centre", "place": "4.2 Å into the GaN from interface 1", "bonds_angstrom": {"Ga117": 1.863, "Ga116": 1.953, "Ga96": 1.975, "Ga123": 2.006}, "iao_charge": -0.84, "N 1s shift, eV": {"HSE06": 1.32, "r²SCAN": 1.24, "PBEsol": 1.15}, "parts_of_PBEsol's_shift_eV": {"initial_state": 1.28, "final_state": -0.13}, "change_eV": {"HSE06": 1.29, "r²SCAN": 1.22, "PBEsol": 1.13}, "parts_of_PBEsol's_change_eV": {"initial_state": 1.26, "final_state": -0.13}, "size_check_eV": 0.02}], "near_atoms_angstrom": {"Ga121": [0.0, -2.24, 0.77], "Ga117": [1.94, 1.12, 0.77], "Ga125": [-1.94, 1.12, 0.77], "Ga81": [0.0, 0.0, -2.52], "N141": [-1.6, 0.93, 2.59], "N137": [0.0, -1.85, 2.59], "N133": [1.6, 0.93, 2.59], "N105": [3.19, -0.01, -0.02], "N106": [-3.19, -0.01, -0.02], "N101": [1.6, -2.76, -0.02], "N110": [-1.6, -2.76, -0.02], "N112": [1.59, 2.77, -0.02], "N104": [-1.59, 2.77, -0.02], "N73": [0.0, -1.87, -2.61], "N77": [-1.62, 0.93, -2.61], "N69": [1.62, 0.93, -2.61], "Ga145": [0.0, 0.0, 3.22]}, "PBEsol's initial-state changes of the near atoms' lines, with no hole, eV": {"Ga121 2p": 1.91, "Ga117 2p": 1.92, "Ga125 2p": 1.92, "Ga81 2p": 1.71, "N141 1s": 1.31, "N137 1s": 1.3, "N133 1s": 1.31, "N105 1s": 1.26, "N106 1s": 1.26, "N101 1s": 1.25, "N110 1s": 1.25, "N112 1s": 1.26, "N104 1s": 1.26, "N73 1s": 1.13, "N77 1s": 1.14, "N69 1s": 1.14, "Ga145 2p": 1.15}}, {"charge": "+1", "net_spin_moment_mu_B": 0, "Fermi levels at which our DFT code's HSE06 has it lowest of the charges that stayed at the defect, in eV over the valence edge of GaN where that layer comes nearest, in a gap of 3.21 eV": [0.47, 3.1], "place": "4.2 Å into the GaN from interface 1", "atoms_with_a_hole": [{"atom": "Ga125", "which": "2.0 Å from the defect's centre", "place": "3.6 Å into the GaN from interface 1", "bonds_angstrom": {"N106": 1.929, "N104": 1.929, "N141": 1.935}, "bond_angles_degrees": [110, 110, 111], "iao_charge": 0.69, "Ga 2p shift, eV": {"HSE06": 0.63, "r²SCAN": 0.55, "PBEsol": 0.52}, "parts_of_PBEsol's_shift_eV": {"initial_state": 0.93, "final_state": -0.41}, "change_eV": {"HSE06": 0.6, "r²SCAN": 0.52, "PBEsol": 0.49}, "parts_of_PBEsol's_change_eV": {"initial_state": 0.9, "final_state": -0.41}, "size_check_eV": 0.01}, {"atom": "N112", "which": "3.2 Å from the defect's centre", "place": "4.2 Å into the GaN from interface 1", "bonds_angstrom": {"Ga117": 1.929, "Ga116": 1.947, "Ga96": 1.959, "Ga123": 1.967}, "iao_charge": -0.84, "N 1s shift, eV": {"HSE06": 0.42, "r²SCAN": 0.4, "PBEsol": 0.37}, "parts_of_PBEsol's_shift_eV": {"initial_state": 0.49, "final_state": -0.12}, "change_eV": {"HSE06": 0.4, "r²SCAN": 0.38, "PBEsol": 0.36}, "parts_of_PBEsol's_change_eV": {"initial_state": 0.48, "final_state": -0.12}, "size_check_eV": 0.01}], "near_atoms_angstrom": {"Ga121": [0.0, -1.85, 0.64], "Ga117": [1.6, 0.93, 0.64], "Ga125": [-1.61, 0.93, 0.64], "Ga81": [0.0, 0.0, -2.05], "N137": [0.0, -1.83, 2.58], "N133": [1.58, 0.92, 2.58], "N101": [1.58, -2.74, -0.01], "N141": [-1.59, 0.92, 2.58], "N110": [-1.58, -2.74, -0.01], "N104": [-1.58, 2.74, -0.01], "N105": [3.16, 0.0, -0.01], "N112": [1.58, 2.74, -0.01], "N106": [-3.17, 0.0, -0.01], "N69": [1.59, 0.92, -2.58], "N73": [0.0, -1.84, -2.58], "N77": [-1.59, 0.92, -2.58], "Ga145": [0.0, 0.0, 3.23]}, "PBEsol's initial-state changes of the near atoms' lines, with no hole, eV": {"Ga121 2p": 0.9, "Ga117 2p": 0.91, "Ga125 2p": 0.9, "Ga81 2p": 0.97, "N137 1s": 0.47, "N133 1s": 0.48, "N101 1s": 0.48, "N141 1s": 0.48, "N110 1s": 0.47, "N104 1s": 0.48, "N105 1s": 0.48, "N112 1s": 0.48, "N106 1s": 0.48, "N69 1s": 0.53, "N73 1s": 0.53, "N77 1s": 0.54, "Ga145 2p": 0.31}}, {"charge": "0", "net_spin_moment_mu_B": 1, "hirshfeld_spins_in_dft's_HSE06": {"Ga81": 0.15, "Ga117": 0.12, "Ga121": 0.14, "Ga125": 0.13}, "Fermi levels at which our DFT code's HSE06 has it lowest of the charges that stayed at the defect, in eV over the valence edge of GaN where that layer comes nearest, in a gap of 3.21 eV": [3.11, 3.16], "place": "4.2 Å into the GaN from interface 1", "atoms_with_a_hole": [{"atom": "Ga125", "which": "1.9 Å from the defect's centre", "place": "3.5 Å into the GaN from interface 1", "bonds_angstrom": {"N106": 1.948, "N141": 1.958, "N104": 1.995}, "bond_angles_degrees": [105, 106, 111], "iao_charge": 0.62, "Ga 2p shift, eV": {"HSE06": -0.21, "r²SCAN": -0.22, "PBEsol": -0.2}, "parts_of_PBEsol's_shift_eV": {"initial_state": 0.36, "final_state": -0.56}, "change_eV": {"HSE06": -0.23, "r²SCAN": -0.25, "PBEsol": -0.23}, "parts_of_PBEsol's_change_eV": {"initial_state": 0.34, "final_state": -0.57}, "size_check_eV": -0.01}, {"atom": "N112", "which": "3.2 Å from the defect's centre", "place": "4.2 Å into the GaN from interface 1", "bonds_angstrom": {"Ga123": 1.942, "Ga116": 1.942, "Ga117": 1.947, "Ga96": 1.955}, "iao_charge": -0.85, "N 1s shift, eV": {"HSE06": -0.11, "r²SCAN": -0.12, "PBEsol": -0.11}, "parts_of_PBEsol's_shift_eV": {"initial_state": 0.04, "final_state": -0.15}, "change_eV": {"HSE06": -0.14, "r²SCAN": -0.14, "PBEsol": -0.13}, "parts_of_PBEsol's_change_eV": {"initial_state": 0.03, "final_state": -0.16}, "size_check_eV": 0.01}], "near_atoms_angstrom": {"Ga117": [1.55, 0.9, 0.51], "Ga125": [-1.57, 0.78, 0.68], "Ga121": [-0.11, -1.76, 0.68], "Ga81": [0.1, 0.06, -1.92], "N133": [1.55, 0.9, 2.51], "N104": [-1.57, 2.67, 0.02], "N101": [1.52, -2.7, 0.02], "N73": [0.0, -1.79, -2.56], "N77": [-1.55, 0.91, -2.56], "N105": [3.19, 0.0, -0.02], "N112": [1.6, 2.78, -0.02], "N106": [-3.21, -0.02, 0.0], "N141": [-1.61, 0.91, 2.63], "N110": [-1.63, -2.78, 0.0], "N137": [-0.02, -1.86, 2.63], "Ga145": [-0.02, -0.01, 3.23], "N69": [1.66, 0.96, -2.66]}, "PBEsol's initial-state changes of the near atoms' lines, with no hole, eV": {"Ga117 2p": 0.37, "Ga125 2p": 0.34, "Ga121 2p": 0.32, "Ga81 2p": 0.35, "N133 1s": 0.16, "N104 1s": 0.14, "N101 1s": 0.14, "N73 1s": 0.13, "N77 1s": 0.12, "N105 1s": 0.04, "N112 1s": 0.03, "N106 1s": 0.02, "N141 1s": 0.0, "N110 1s": 0.0, "N137 1s": -0.01, "Ga145 2p": -0.02, "N69 1s": -0.04}}, {"charge": "−1", "net_spin_moment_mu_B": 0, "Fermi levels at which our DFT code's HSE06 has it lowest of the charges that stayed at the defect, in eV over the valence edge of GaN where that layer comes nearest, in a gap of 3.21 eV": [3.17, 3.21], "place": "4.2 Å into the GaN from interface 1", "new_bonds_angstrom": {"Ga81–Ga117": 2.67, "Ga121–Ga125": 2.67}, "atoms_with_a_hole": [{"atom": "Ga125", "which": "1.8 Å from the defect's centre", "place": "3.5 Å into the GaN from interface 1", "bonds_angstrom": {"N106": 1.969, "N141": 1.984, "N104": 2.084, "Ga121": 2.669}, "iao_charge": 0.54, "Ga 2p shift, eV": {"HSE06": -0.83, "r²SCAN": -0.82, "PBEsol": -0.77}, "parts_of_PBEsol's_shift_eV": {"initial_state": -0.27, "final_state": -0.5}, "change_eV": {"HSE06": -0.86, "r²SCAN": -0.85, "PBEsol": -0.79}, "parts_of_PBEsol's_change_eV": {"initial_state": -0.29, "final_state": -0.5}, "size_check_eV": -0.03}, {"atom": "N112", "which": "3.2 Å from the defect's centre", "place": "4.2 Å into the GaN from interface 1", "bonds_angstrom": {"Ga123": 1.918, "Ga116": 1.937, "Ga96": 1.951, "Ga117": 1.969}, "iao_charge": -0.85, "N 1s shift, eV": {"HSE06": -0.6, "r²SCAN": -0.58, "PBEsol": -0.54}, "parts_of_PBEsol's_shift_eV": {"initial_state": -0.42, "final_state": -0.12}, "change_eV": {"HSE06": -0.62, "r²SCAN": -0.6, "PBEsol": -0.56}, "parts_of_PBEsol's_change_eV": {"initial_state": -0.44, "final_state": -0.12}, "size_check_eV": 0.0}], "near_atoms_angstrom": {"Ga117": [1.51, 0.88, 0.36], "Ga125": [-1.55, 0.64, 0.72], "Ga121": [-0.23, -1.68, 0.72], "Ga81": [0.19, 0.12, -1.84], "N133": [1.53, 0.89, 2.46], "N104": [-1.56, 2.61, 0.04], "N101": [1.47, -2.66, 0.04], "N73": [0.01, -1.76, -2.55], "N77": [-1.52, 0.9, -2.55], "Ga145": [-0.03, -0.02, 3.21], "N105": [3.22, 0.0, -0.04], "N112": [1.62, 2.81, -0.04], "N106": [-3.25, -0.04, 0.0], "N141": [-1.64, 0.91, 2.68], "N110": [-1.67, -2.82, 0.0], "N137": [-0.03, -1.88, 2.68], "N69": [1.72, 1.0, -2.72]}, "PBEsol's initial-state changes of the near atoms' lines, with no hole, eV": {"Ga117 2p": -0.26, "Ga125 2p": -0.29, "Ga121 2p": -0.32, "Ga81 2p": -0.3, "N133 1s": -0.19, "N104 1s": -0.2, "N101 1s": -0.2, "N73 1s": -0.25, "N77 1s": -0.26, "Ga145 2p": -0.38, "N105 1s": -0.43, "N112 1s": -0.44, "N106 1s": -0.47, "N141 1s": -0.5, "N110 1s": -0.47, "N137 1s": -0.51, "N69 1s": -0.62}}], "agreement_of_the_functionals_on_the_changes": {"margin": 0.1, "all methods": {"on_each_atom's_sign": {"agree": 8, "disagree": 0}, "on_each_pair's_order": {"agree": 27, "disagree": 0, "too_close_to_tell": 1}}, "r²SCAN against HSE06": {"on_each_atom's_sign": {"agree": 8, "disagree": 0}, "on_each_pair's_order": {"agree": 27, "disagree": 0, "too_close_to_tell": 1}, "mean_difference": -0.0362, "mean_absolute_difference_as_percent_of_the_mean_size": 5.7, "mean_absolute_difference_in_changes_between_atoms_as_percent_of_their_mean_size": 5.3}, "PBEsol against HSE06": {"on_each_atom's_sign": {"agree": 8, "disagree": 0}, "on_each_pair's_order": {"agree": 27, "disagree": 0, "too_close_to_tell": 1}, "mean_difference": -0.0525, "mean_absolute_difference_as_percent_of_the_mean_size": 11.5, "mean_absolute_difference_in_changes_between_atoms_as_percent_of_their_mean_size": 11.6}}, "median minutes for one hole on 32 CPUs, with each functional starting from the last one's orbitals": {"PBEsol": 13.9, "r²SCAN": 10.5, "HSE06": 140.1}, "run_times": ["single points of the ground state in VASP, in PBEsol, then r²SCAN, then HSE06, 5 runs (319 to 320 atoms): 7,657 to 28,265 s each on 32 vCPUs (AMD EPYC, Intel Xeon).", "single points with a core hole in VASP, in PBEsol, then r²SCAN, then HSE06, 14 runs (319 to 320 atoms): 5,582 to 19,154 s each on 32 vCPUs (AMD EPYC, Intel Xeon).", "single points with a core hole in VASP, in PBEsol, then r²SCAN, 2 runs (319 atoms): 945 to 2,389 s each on 32 vCPUs (AMD EPYC, Intel Xeon).", "single points with a core hole and no empty bands in VASP, from PBEsol's ground state, in PBEsol, then r²SCAN (319 atoms): 1,428 s on 32 vCPUs (AMD EPYC)."]}